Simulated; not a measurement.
{"formula": "Ca4MgRh", "space_group": "C2/c", "property": "Bader charges", "method": {"name": "r²SCAN, with Bader's analysis of the density", "program": "our DFT code", "known_error": "In our tests on over 100 crystals, our DFT code's and VASP's mean charges of an element differed by 0.01 e in the median, and by about 0.3 e at most, in perchlorates, where our DFT code's match a calculation with all the electrons."}, "notes": ["Sites are numbered by element in the order of the structure's list, and are given only where an element's atoms differ by 0.05 e or more.", "A Bader charge is not an oxidation state: in a salt it's usually smaller, and in an alloy it also counts how the atoms share the space.", "Our own script averages the atoms' charges, and gives any maximum of the density on a bond between two like atoms of a non-metal or metalloid to those atoms.", "Electrons between the atoms, as in an electride, count as an atom's unless the density has a maximum there."], "structure": {"cell": {"a": 9.296, "b": 13.614, "c": 6.317, "beta": 109.39}, "sites": [["Ca", "8f", 0.1049, 0.1632, 0.0543], ["Ca", "8f", 0.2255, 0.4211, 0.3679], ["Mg", "4e", 0, 0.6252, 0.25], ["Rh", "4e", 0, 0.0006, 0.25]], "relaxed_in": "r²SCAN", "starting_structure": "a calculated one from the Alexandria database"}, "values": {"mean_charges_e": {"Ca": 1.12, "Mg": -2.09, "Rh": -2.38}, "charges_of_unlike_sites_e": {"Ca1": 1.07, "Ca2": 1.17}, "mean_basin_volumes_Å3": {"Ca": 20.2, "Mg": 66.2, "Rh": 41.6}}, "ground_state": {"method": "r²SCAN", "program": "our DFT code", "energy_above_hull_meV_per_atom": 29, "magnetic_order": "none"}, "run_times": {"this_property": ["Our DFT code, r²SCAN single point with Bader charges (12 atoms, 252 k-points): 13 s on 16 vCPUs (AMD EPYC)."]}}